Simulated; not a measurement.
{"formula": "NaBO2", "space_group": "R-3c", "property": "relaxed structure and ground state", "method": {"name": "r²SCAN+D4", "program": "dft", "in_general": "The crystal is relaxed with density functional theory in a plane-wave PAW code, using r²SCAN+D4, with spin. That is r²SCAN, a meta-GGA functional, with the D4 correction for dispersion forces. DFT starts from a learned potential's guess (PET-MAD or PET-OMat) where that lies near the starting structure, and from the starting structure too where the guess goes far. A few collinear magnetic orders are tried wherever a moment survives, and the relaxation keeps the starting symmetry unless such an order lowers it. All this is at 0 K, for perfectly ordered crystals, without zero-point energy, spin–orbit coupling or a Hubbard U. D4 adds an attraction between pairs of atoms, whose strength goes by their elements, their numbers of neighbours and their estimated charges, and a term for triples. For many elements the pairs' strength can change abruptly with the number of neighbours, which put steps of up to 40 meV per atom in the energies of their measured crystals as we scaled the cells. Such steps turned up with Be, Na, Mg, K, Ca, Cr, Mn, Fe, Co, Ni, Rb, Sr, Tc, Ru, Pd, In, Sn, Cs, Ba, Eu, Re, Os, Tl and Pb, though seldom with some of them. Smaller ones, of up to about 7 meV per atom, also turned up with some of the other elements, most often Mo and W."}, "notes": ["The dispersion term of r²SCAN+D4 can change abruptly with an atom's number of neighbours. As we scaled measured crystals' cells, this put steps of up to 18 meV per atom in the energies of some with Na. We didn't check this crystal or its elements' references for such a step. One could make its cell and energy wrong."], "values": {"volume_Å3_per_atom": 10.61, "density_g_per_cm3": 2.57, "formation_energy_eV_per_atom": -2.453, "band_gap_eV": 4.96, "least_direct_gap_eV": 4.96, "magnetic_order": "none"}, "structure": {"cell": {"a": 11.831, "c": 6.303}, "sites": [["Na", "18e", 0.4377, 0, 0.25], ["B", "18e", 0.1216, 0, 0.25], ["O", "18e", 0.232, 0, 0.25], ["O", "18e", 0.8832, 0, 0.25]], "relaxed_in": "r²SCAN+D4", "starting_structure": "a calculated one from the Materials Project", "before_relaxation": {"space_group": "R-3c", "cell": {"a": 11.839, "c": 6.311}, "sites": [["Na", "18e", 0.4368, 0, 0.25], ["B", "18e", 0.1218, 0, 0.25], ["O", "18e", 0.2323, 0, 0.25], ["O", "18e", 0.8832, 0, 0.25]]}}, "notes_on_the_results": {"notes": ["Relaxed NaBO₂: space group R-3c, 24 atoms in the primitive cell, 10.61 Å³ per atom, 2.57 g/cm³", "Neighbours: Na has 7 O (3 at 2.43, 2 at 2.45 and 2 at 2.58 Å). B has 3 O (1 at 1.31 and 2 at 1.41 Å). O1 has 1 B at 1.31 Å and 5 Na (3 at 2.43 and 2 at 2.58 Å). O2 has 2 B at 1.41 Å (124° apart) and 2 Na at 2.45 Å. The shortest Na–B distance is 2.82 Å and Na–Na 3.00 Å.", "Formation energy: −2.453 eV per atom, from bcc Na (space group Im-3m), α-rhombohedral B (space group R-3m) and O₂ molecules.", "Magnetism: no moments survive from a start with parallel spins.", "Band gap (r²SCAN+D4): 4.96 eV, direct, at Γ."]}, "run_times": {"this_calculation": ["The learned potential PET-MAD, first guess at the structure, which DFT may not use (24 atoms): 12 s on 4 vCPUs (Intel Xeon).", "r²SCAN+D4 single point, 2 runs (24 atoms): 10 s (54 k-points, spin-polarised) and 10 s (175 k-points) on 4 vCPUs (AMD EPYC).", "r²SCAN+D4 relaxation (24 atoms, 54 k-points, 6 steps): 5 s on 16 vCPUs (AMD EPYC).", "r²SCAN+D4 single point with band energies (24 atoms, 54 k-points, bands at 48 k-points): 5 s on 16 vCPUs (AMD EPYC).", "r²SCAN+D4 single point with band energies (24 atoms, 54 k-points, bands at 3 k-points): 6 s on 4 vCPUs (AMD EPYC).", "Together these used 5.2 vCPU-minutes."]}}